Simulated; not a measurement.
{"formula": "ZrTi4Co", "space_group": "C2/m", "property": "magnetic ground state among collinear orders", "method": {"name": "r²SCAN", "program": "dft", "known_error": "On metals of V to Ni other than oxides and halides in our tests, it told rightly whether a magnet has a net moment or is an antiferromagnet in 82 of 96, made strong magnets' net moments 14% too large on average, and gave moments to 13 of 22 that have no magnetic order. Its competing phases and elements may have used any of our builds. Put on one zero, their energies agreed within 0.13 meV per atom in nine of ten, but about one magnetic run in fifty ended in another state."}, "notes": ["The moments are spins alone, and a site's is that within a sphere whose radius is about 0.4 of its atom's shortest bond.", "A label such as Ti1 counts that element's sites, in the structure's order.", "r²SCAN puts the magnetic metals Cr, Fe and Co too low in energy beside many of their compounds, so one that has been made can seem unstable, most of all where that element is among its competing phases.", "Plain r²SCAN's moments in the antiferromagnetic metals that we tested were about right where the measured ones are large, but 1 to 2 μB too high where those are about 2 μB or less. Plain r²SCAN also gives moments, small or large, to many metals that have no magnetic order."], "caution": "Some of these results are doubtful; see the notes after them.", "structure": {"cell": {"a": 9.685, "b": 4.459, "c": 5.519, "beta": 121.4}, "sites": [["Zr", "2a", 0, 0, 0], ["Ti", "4i", 0.2895, 0, 0.6526], ["Ti", "4i", 0.3506, 0, 0.1968], ["Co", "2c", 0, 0, 0.5]], "relaxed_in": "r²SCAN", "starting_structure": "a calculated one from the Alexandria database"}, "values": {"magnetic_order": "antiferromagnetic", "kind_of_order_is_decided_in_this_method": true, "net_moment_μB_per_formula_unit": 0.0, "site_moments_μB": {"Ti1": [0.21, -0.21], "Ti2": [0.22, -0.22], "Co": [1.35, -1.35]}, "list_of_orders": [{"order": "the ground state's order (spins opposed in none of the Co–Co pairs at 4.46 Å, all at 5.33 Å and 1/3 at 5.55 Å)", "energy_meV_per_magnetic_atom": -4.1}, {"order": "parallel spins", "energy_meV_per_magnetic_atom": 0}, {"order": "spins opposed in all of the Co–Co pairs at 4.46 Å, half at 5.33 Å and 1/3 at 5.55 Å", "energy_meV_per_magnetic_atom": 0.2}, {"order": "spins opposed in none of the Co–Co pairs at 4.46 Å, all at 5.33 Å and half at 5.55 Å", "energy_meV_per_magnetic_atom": 9.2}]}, "ground_state": {"method": "r²SCAN", "program": "dft", "energy_above_hull_meV_per_atom": 77}, "notes_on_the_results": {"notes": ["By their coarse meshes of k-points, the list's energies can be several meV off.", "Spins are parallel out to 4.46 Å, and opposed in all of the Co–Co pairs at 5.33 Å and in all at 5.52 Å.", "This is the lowest state found from eight collinear starts. The list's distances and energies, per Co, are from rougher runs with fewer k-points, on the structure relaxed from parallel spins. With the two compared states relaxed and with the full k-points, this state lies 6.8 meV per Co below parallel spins. The list leaves out further states, from +9.3 up."]}}